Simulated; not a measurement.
{"material": "amorphous B₅₈Si₂₄Y₁₈ oxynitride with 43% N", "nominal_atomic_percent": {"B": 24.86, "N": 24.57, "O": 32.57, "Si": 10.29, "Y": 7.71}, "how_its_cells_were_made": "The learned potential PET-MAD-S 1.6 cooled 6 melts of about 99 atoms (starting temperature 3700 to 4200 K) at 100 to 120 K/ps, with its pressure corrected to DFT's, to 45% of their starting temperature, and then to 300 K in a few ps. VASP, in r²SCAN+rVV10 without spin, then relaxed each glass's atoms and volume at 0 K. Springs kept the hot anions from pairing. So fast a quench leaves more disorder than a real glass has, and the composition may really crystallise or unmix.", "caution": "Some of these results are doubtful; see the notes after them.", "cells": 6, "density": {"method": "The volume that VASP's r²SCAN+rVV10 gave after the learned potential's quench.", "known_error": "It was 4% from the measured density (root mean square) in 45 oxide glasses and dense films.", "g_per_cm3": 2.94}, "thermal_conductivity": {"method": "Calculated by the harmonic theory of Allen and Feldman, in r²SCAN+rVV10 without spin, by our plane-wave PAW DFT code. That relaxed each cell's atoms again at its volume, to 0.003 eV/Å, and found its force constants by perturbation theory, at 500 eV and Γ. They were interpolated to 4×4×4 wavevectors, with the long-ranged forces of the Born charges. A mode's diffusivity sums its couplings to the others by the heat flux, and we gave that sum's delta function a Gaussian's standard deviation of 1.7 to 1.9 meV, which is four spacings of the lower half of the modes. The modes have Bose–Einstein statistics, and the structure is frozen at every temperature. Anharmonicity, the long free paths of sound waves, any electrons' heat and a film's interfaces are left out.", "known_error": "It usually reads low, and it failed its check on films. For about 55 bulk oxide glasses at room temperature, it gave a median 0.8 of the measured value, and 0.65 to 1.1 for eight in ten. About a quarter of those were measured as diffusivities, which we multiplied by our own heat capacities. For 19 oxide and nitride films the median was 0.8 too, but that range was 0.5 to 1.6, and it predicted the changes between one laboratory's films no better than assuming none. In–Zn and In–Ga–Zn oxides read 0.45 to 0.75, and no oxide of Hf or Zr could be checked. Other temperatures are nearly unchecked, and the cold values can be much lower still, as Si₃N₄'s was at 100 K.", "numerical_tests": "In tests on three to fourteen oxide cells each, other k-points, a higher cutoff or HSE06 moved the value at 300 K by under 2%. Twice the atoms moved Al₂O₃'s by 2%, and SiO₂'s by −1 ± 8%. VASP's force constants, with our own sum, agreed within 3% in two cells.", "at_300_k_w_per_m_k": 0.73, "its_standard_error_over_the_cells": 0.02, "by_cell_at_300_k_w_per_m_k": {"1": 0.775, "2": 0.687, "3": 0.758, "4": 0.701, "5": 0.787, "6": 0.672}, "thermal_diffusivity_at_300_k_mm2_per_s": 0.376, "by_temperature_w_per_m_k": {"100 K": 0.349, "150 K": 0.487, "200 K": 0.589, "250 K": 0.668, "300 K": 0.73, "400 K": 0.82, "500 K": 0.88, "600 K": 0.922}}, "minimum_thermal_conductivity": {"method": "Cahill and Pohl's formula, for comparison, with the speeds of sound from Voigt's averages of VASP's r²SCAN+rVV10 elastic constants. For those a learned potential proposed how the ions follow a strain.", "known_error": "For about 75 oxides and nitrides, the value at 300 K was a median 1.0 times the measured one, and 0.7 to 1.6 for eight in ten. Such cells' Young's moduli average about a fifth under the measured ones, so the speeds are probably a tenth low.", "longitudinal_and_transverse_speeds_km_per_s": [6.36, 3.52], "at_300_k_w_per_m_k": 1.2, "at_high_temperature_w_per_m_k": 1.4}, "thermodynamics": {"method": "Our harmonic sums over the same r²SCAN+rVV10 modes of our DFT code, at constant volume.", "known_error": "They weren't checked against measurements. They leave out anharmonicity, expansion, the glass transition and the configurational entropy.", "heat_capacity_j_per_g_k": {"100 K": 0.231, "150 K": 0.361, "200 K": 0.475, "250 K": 0.574, "300 K": 0.659, "400 K": 0.793, "500 K": 0.887, "600 K": 0.954}, "vibrational_entropy_at_300_k_j_per_k_and_mole_of_atoms": 13.0, "zero_point_energy_mev_per_atom": 115.0}, "vibrations": {"method": "Our sums over the same harmonic r²SCAN+rVV10 modes and Allen–Feldman diffusivities of our DFT code, with the cells pooled. A participation ratio is 1 where all atoms share a mode's energy equally.", "known_error": "They weren't checked against measurements. In four cells of various glasses, VASP's wavenumbers agreed within about 5 cm⁻¹ (root mean square). So small a cell describes the lowest band poorly, and overstates a localised mode's participation ratio.", "columns": ["per cent of the modes", "their mean diffusivity in mm²/s", "per cent of the conductivity at 300 K", "their mean participation ratio at Γ", "per cent of the infrared intensity at Γ, by the Born charges of every cell"], "by_wavenumber_per_cm": {"0 to 100": [5.0, 0.746, 17.7, 0.22, 0.3], "100 to 200": [12.0, 0.492, 26.9, 0.29, 1.5], "200 to 300": [11.0, 0.389, 18.2, 0.37, 2.5], "300 to 400": [9.5, 0.35, 12.6, 0.39, 2.8], "400 to 500": [9.1, 0.307, 9.2, 0.38, 4.0], "500 to 600": [8.4, 0.26, 6.0, 0.33, 4.3], "600 to 700": [7.9, 0.195, 3.5, 0.27, 3.2], "700 to 800": [6.8, 0.188, 2.3, 0.26, 4.7], "800 to 900": [4.8, 0.153, 1.0, 0.2, 6.2], "900 to 1000": [5.4, 0.168, 1.0, 0.18, 10.7], "1000 to 1100": [4.9, 0.15, 0.6, 0.16, 10.4], "1100 to 1200": [3.7, 0.164, 0.4, 0.15, 9.8], "1200 to 1300": [3.9, 0.188, 0.3, 0.13, 12.0], "1300 to 1400": [3.9, 0.255, 0.3, 0.12, 12.8], "1400 to 1500": [2.2, 0.233, 0.1, 0.09, 6.9], "1500 to 1600": [0.4, 0.097, 0.0, 0.04, 1.0], "1700 to 1800": [0.1, 0.054, 0.0, 0.02, 0.4], "1800 to 1900": [0.6, 0.057, 0.0, 0.02, 3.2], "1900 to 2000": [0.4, 0.071, 0.0, 0.03, 3.3], "2000 to 2100": [0.1, 0.208, 0.0, null, 0.0]}}, "dielectric_response": {"method": "Perturbation theory in r²SCAN+rVV10 by our DFT code, on a shifted 2×2×2 mesh, with the ions' part from the harmonic modes at Γ. One soft mode can dominate that part in a cell, so these are medians over every cell.", "known_error": "These weren't themselves checked against measurements. In 356 oxide cells both constants were a median 2% above those of a method in VASP, whose static constant erred by about 25% against measured oxides. That one was 1.6 to 1.8 times too high for five of nine films with much La or Zr, and only 0.4 to 0.6 of the four highest measured constants, those of Nb₂O₅, SrTa₂O₆, LaLuO₃ and a bismuth borate.", "electronic_dielectric_constant": 3.21, "static_dielectric_constant": 7.76, "mean_born_charges_e": {"B": 2.1, "N": -2.18, "O": -1.89, "Si": 3.27, "Y": 3.66}}, "notes_on_the_results": {"caution": ["In these cells, as last relaxed in r²SCAN+rVV10 by our DFT code, boron has only two neighbours within 2 Å at 19 of 148 sites. The learned potential's fast quench often leaves such atoms, which a real glass needn't have. In r²SCAN+rVV10, cells with them typically have a harmonic mode at 1,800 to 2,100 cm⁻¹, which cells without them lack."]}, "run_times": ["r²SCAN+rVV10 relaxation, perturbation theory with a field and Allen–Feldman sums in our DFT code, 6 runs (98 to 103 atoms): 343 to 443 s each on 16 vCPUs (AMD EPYC)."]}